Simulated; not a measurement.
{"formula": "Cs4SrSn3Se9", "space_group": "R3", "property": "infrared spectrum", "method": {"name": "r²SCAN+rVV10, from the harmonic vibrations at Γ and the Born charges, with the response to a field in r²SCAN", "program": "dft", "known_error": "In our tests of r²SCAN on 200 measured infrared and Raman lines of 41 crystals, half of the frequencies were within 1.6% and nine in ten within 7%, soft ones worst, but no intensity was compared with a measurement."}, "notes": ["By symmetry, the optical modes are 16A + 16E, seen in both Raman and infrared spectra.", "Only a few kinds of bond are examined in naming a mode's motion, so it may also stretch others.", "The lines are at their harmonic, transverse frequencies. Stability away from Γ wasn't calculated. Intensities are areas, averaged over directions and for a mole of the formula as it's written. A relative one has the largest as 100. Brackets give the direction of the field that is absorbed. Only the main shares of the kinetic energy are given.", "The values leave out spin–orbit coupling.", "The remaining notes are on the crystal's structure and ground state.", "The gap in r²SCAN+rVV10 is typically 20 to 30% too narrow, by our tests."], "values": {"infrared_active_lines": 32, "strongest_line_cm-1": 255, "its_intensity_km_per_mol": 400, "total_intensity_km_per_mol": 2156, "highest_polar_longitudinal_frequency_cm-1": 265, "lines": [{"frequency_cm-1": 39, "symmetry": "E (⊥ c)", "relative_intensity": 5, "raman_active": true, "kinetic_energy": "Cs 88%"}, {"frequency_cm-1": 43, "symmetry": "A (∥ c)", "relative_intensity": 0, "raman_active": true, "kinetic_energy": "Cs 52%, Se 31%"}, {"frequency_cm-1": 44, "symmetry": "E (⊥ c)", "relative_intensity": 4, "raman_active": true, "kinetic_energy": "Se 46%, Cs 45%"}, {"frequency_cm-1": 47, "symmetry": "E (⊥ c)", "relative_intensity": 0, "raman_active": true, "kinetic_energy": "Cs 62%, Se 25%"}, {"frequency_cm-1": 48, "symmetry": "A (∥ c)", "relative_intensity": 0, "raman_active": true, "kinetic_energy": "Cs 85%"}, {"frequency_cm-1": 53, "symmetry": "A (∥ c)", "relative_intensity": 3, "raman_active": true, "kinetic_energy": "Cs 54%, Sn 25%, Se 20%"}, {"frequency_cm-1": 54, "symmetry": "E (⊥ c)", "relative_intensity": 3, "raman_active": true, "kinetic_energy": "Se 47%, Cs 28%, Sn 21%"}, {"frequency_cm-1": 56, "symmetry": "A (∥ c)", "relative_intensity": 0, "raman_active": true, "kinetic_energy": "Cs 60%, Se 24%"}, {"frequency_cm-1": 57, "symmetry": "E (⊥ c)", "relative_intensity": 3, "raman_active": true, "kinetic_energy": "Cs 53%, Se 21%, Sn 18%"}, {"frequency_cm-1": 58, "symmetry": "A (∥ c)", "relative_intensity": 2, "raman_active": true, "kinetic_energy": "Cs 48%, Se 30%"}, {"frequency_cm-1": 67, "symmetry": "E (⊥ c)", "relative_intensity": 16, "raman_active": true, "kinetic_energy": "Cs 54%, Se 34%"}, {"frequency_cm-1": 68, "symmetry": "A (∥ c)", "relative_intensity": 0, "raman_active": true, "kinetic_energy": "Se 43%, Cs 41%, Sn 16%"}, {"frequency_cm-1": 69, "symmetry": "A (∥ c)", "relative_intensity": 0, "raman_active": true, "kinetic_energy": "Se 89%"}, {"frequency_cm-1": 78, "symmetry": "E (⊥ c)", "relative_intensity": 11, "raman_active": true, "kinetic_energy": "Se 65%, Cs 20%"}, {"frequency_cm-1": 79, "symmetry": "A (∥ c)", "relative_intensity": 0, "raman_active": true, "kinetic_energy": "Se 66%, Sn 24%"}, {"frequency_cm-1": 83, "symmetry": "A (∥ c)", "relative_intensity": 33, "raman_active": true, "kinetic_energy": "Se 58%, Sn 21%"}, {"frequency_cm-1": 83, "symmetry": "E (⊥ c)", "relative_intensity": 2, "raman_active": true, "kinetic_energy": "Se 83%"}, {"frequency_cm-1": 91, "symmetry": "A (∥ c)", "relative_intensity": 0, "raman_active": true, "kinetic_energy": "Se 90%"}, {"frequency_cm-1": 95, "symmetry": "E (⊥ c)", "relative_intensity": 13, "raman_active": true, "kinetic_energy": "Se 72%"}, {"frequency_cm-1": 102, "symmetry": "E (⊥ c)", "relative_intensity": 18, "raman_active": true, "kinetic_energy": "Se 68%, Sn 25%"}, {"frequency_cm-1": 115, "symmetry": "E (⊥ c)", "relative_intensity": 5, "raman_active": true, "kinetic_energy": "Se 80%, Sn 17%"}, {"frequency_cm-1": 120, "symmetry": "A (∥ c)", "relative_intensity": 0, "raman_active": true, "kinetic_energy": "Se 93%"}, {"frequency_cm-1": 140, "symmetry": "E (⊥ c)", "relative_intensity": 58, "raman_active": true, "kinetic_energy": "Sr 50%, Se 47%"}, {"frequency_cm-1": 148, "symmetry": "A (∥ c)", "relative_intensity": 52, "raman_active": true, "kinetic_energy": "Sr 60%, Se 37%"}, {"frequency_cm-1": 180, "symmetry": "A (∥ c)", "relative_intensity": 0, "raman_active": true, "kinetic_energy": "Se 89%", "motion": "stretches Sn–Se"}, {"frequency_cm-1": 191, "symmetry": "E (⊥ c)", "relative_intensity": 19, "raman_active": true, "kinetic_energy": "Se 88%", "motion": "stretches Sn–Se"}, {"frequency_cm-1": 204, "symmetry": "A (∥ c)", "relative_intensity": 67, "raman_active": true, "kinetic_energy": "Se 70%, Sn 30%", "motion": "stretches Sn–Se"}, {"frequency_cm-1": 215, "symmetry": "E (⊥ c)", "relative_intensity": 56, "raman_active": true, "kinetic_energy": "Se 69%, Sn 31%", "motion": "stretches Sn–Se"}, {"frequency_cm-1": 240, "symmetry": "E (⊥ c)", "relative_intensity": 39, "raman_active": true, "kinetic_energy": "Se 56%, Sn 44%", "motion": "stretches Sn–Se"}, {"frequency_cm-1": 249, "symmetry": "A (∥ c)", "relative_intensity": 8, "raman_active": true, "kinetic_energy": "Se 56%, Sn 44%", "motion": "stretches Sn–Se"}, {"frequency_cm-1": 255, "symmetry": "E (⊥ c)", "relative_intensity": 100, "raman_active": true, "kinetic_energy": "Se 50%, Sn 50%", "motion": "stretches Sn–Se"}, {"frequency_cm-1": 261, "symmetry": "A (∥ c)", "relative_intensity": 17, "raman_active": true, "kinetic_energy": "Se 52%, Sn 48%", "motion": "stretches Sn–Se"}]}, "structure": {"cell": {"a": 14.534, "c": 9.732}, "sites": [["Cs", "3a", 0, 0, 0], ["Cs", "9b", 0.0043, 0.5614, 0.3191], ["Sr", "3a", 0, 0, 0.4622], ["Sn", "9b", 0.0149, 0.4426, 0.9172], ["Se", "9b", 0.0268, 0.4331, 0.6545], ["Se", "9b", 0.0312, 0.8372, 0.2918], ["Se", "9b", 0.1719, 0.0545, 0.6874]], "relaxed_in": "r²SCAN+rVV10", "starting_structure": "a measured one from the Crystallography Open Database"}, "ground_state": {"method": "r²SCAN+rVV10", "program": "dft", "energy_above_hull_meV_per_atom": 0, "magnetic_order": "none"}, "notes_on_the_results": {"notes": ["The Born charges, as means over directions and each element's atoms, are 1.34 for Cs, 2.52 for Sr, 2.78 for Sn and −1.80 for Se. A line's dipole needn't follow from the mean Born charges, since their principal values run from −2.65 to −1.13 for Se."]}, "run_times": {"this_property": ["r²SCAN+rVV10 finite-difference Γ-point phonons with their ground state (17 atoms, 3×3×3 k-mesh): 6.5 min on 16 vCPUs (Intel Xeon).", "r²SCAN DFPT permittivity and Born charges with their ground state (17 atoms, 3×3×3 k-mesh, further k-points of its own for the field's response): 53 s on 16 vCPUs (Intel Xeon).", "Together these used 2.0 vCPU-hours."]}}